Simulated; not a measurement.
{"formula": "CoGaTeO6", "space_group": "P4_2nm", "property": "lattice thermal conductivity", "of": {"temperature_K": 600}, "method": {"name": "the phonons' Boltzmann equation with three-phonon, four-phonon and isotope scattering, and wave-like tunnelling between branches, on forces from r²SCAN+U", "program": "The DFT code, phono3py 4.13 and FourPhonon 1.3, with our own scripts for the force constants", "known_error": "In our test of r²SCAN near 300 K on 44 crystals that are bonded in three dimensions, it lay typically 13% above single crystals' measured values and 50% above polycrystals', and one in ten was off by a factor of 2."}, "notes": ["The conductivity is a mean over directions, for the perfect lattice as it is at 0 K, whether or not that survives to this temperature.", "The force constants were fitted to the forces in 78 randomly displaced supercells, with Born charges found by perturbation theory with r²SCAN+U.", "The strongest bonds set the cubic forces' share, which says little of a loosely held atom.", "The carriers' medians are weighted by the heat that each mode carries, and that of the free path needn't be the product of the other two. These medians follow whichever modes still carry the heat, so more scattering can raise them.", "Branches are counted from the lowest at each wavevector.", "The phonons' mesh has 405 wavevectors, and a listed mode's share of the heat is that of all its equivalent wavevectors together. The modes nearest Γ also stand for the longer waves that the mesh misses, so their shares, and those of the lowest frequencies, depend on the mesh.", "Tunnelling between branches is in the conductivity, and is left out of the shares of the heat and of the medians.", "The crystal is taken as perfectly ordered, and any mixing of its elements on one kind of site, as in a solid solution, would usually lower the conductivity, and greatly if their masses differ widely.", "An element's sites are numbered in the order in which the structure lists them.", "Wavevectors q are in the reciprocal axes of the conventional cell.", "The values leave out spin–orbit coupling.", "The remaining notes are on the crystal's structure and ground state.", "In a compound of low-spin Fe, Co or Ni without moments, the gap in r²SCAN+U can be too wide as well as too narrow."], "structure": {"cell": {"a": 4.493, "c": 8.894}, "sites": [["Co", "2a", 0, 0, 0], ["Ga", "2a", 0, 0, 0.3315], ["Te", "2a", 0, 0, 0.6656], ["O", "4c", 0.1907, 0.1907, 0.8341], ["O", "4c", 0.1948, 0.1948, 0.1637], ["O", "4c", 0.1977, 0.1977, 0.5017]], "relaxed_in": "r²SCAN+U (U = 2.3 eV on Co)", "starting_structure": "a guess, made by putting other elements into another crystal's structure, and relaxing or resizing it with learned potentials"}, "values": {"conductivity_W_per_m_K": 13, "conductivity_by_axis_W_per_m_K": {"a": 12, "b": 12, "c": 15}, "isotopically_pure_conductivity_W_per_m_K": 13, "conductivity_in_100_nm_grains_W_per_m_K": 8.6, "conductivity_by_axis_within_one_100_nm_grain_W_per_m_K": {"a": 8.3, "b": 8.3, "c": 9.0}, "frequency_below_which_heat_is_carried_in_100_nm_grains_cm-1": {"50%": 126, "90%": 267}, "percent_of_heat_by_the_lowest_three_branches_in_100_nm_grains": 61, "lattice_thermal_diffusivity_mm2_per_s": 3.5, "isochoric_heat_capacity_MJ_per_m3_K": 3.74, "heat_carriers": {"median_free_path_nm": 43, "median_speed_km_per_s": 4.2, "median_lifetime_ps": 7.9, "percent_of_heat_capacity_that_carries_half_the_heat": 0.87}, "frequency_below_which_heat_is_carried_cm-1": {"50%": 100, "90%": 220}, "percent_of_heat_by_frequency_cm-1": {"0 to 50": 15, "50 to 100": 34, "100 to 150": 27, "150 to 200": 11, "200 to 250": 4, "250 to 300": 4, "over 300": 5}, "percent_of_heat_by_branch": {"1": 31, "2": 17, "3": 23, "4": 5, "5": 9, "6": 2, "7 to 54": 14}, "modes_that_carry_the_most_heat": [{"branch": 3, "at": "q = (1/9, 0, 1/5)", "equivalent_wavevectors": 8, "frequency_cm-1": 88, "speed_km_per_s": 7.9, "lifetime_ps": 15, "percent_of_heat": 5.4}, {"branch": 3, "at": "q = (0, 0, 1/5)", "equivalent_wavevectors": 2, "frequency_cm-1": 66, "speed_km_per_s": 8.7, "lifetime_ps": 44, "percent_of_heat": 5.2}, {"branch": 3, "at": "q = (1/9, 0, 0)", "equivalent_wavevectors": 4, "frequency_cm-1": 56, "speed_km_per_s": 6.6, "lifetime_ps": 23, "percent_of_heat": 3.6}, {"branch": 1, "at": "q = (1/9, 0, 0)", "equivalent_wavevectors": 4, "frequency_cm-1": 38, "speed_km_per_s": 4.5, "lifetime_ps": 50, "percent_of_heat": 3.6}, {"branch": 1, "at": "q = (1/9, 0, 1/5)", "equivalent_wavevectors": 8, "frequency_cm-1": 48, "speed_km_per_s": 4.2, "lifetime_ps": 30, "percent_of_heat": 3.0}, {"branch": 5, "at": "q = (1/9, 0, 2/5)", "equivalent_wavevectors": 8, "frequency_cm-1": 141, "speed_km_per_s": 7.6, "lifetime_ps": 8.5, "percent_of_heat": 2.2}, {"branch": 1, "at": "q = (1/9, 1/9, 1/5)", "equivalent_wavevectors": 8, "frequency_cm-1": 48, "speed_km_per_s": 3.8, "lifetime_ps": 27, "percent_of_heat": 2.1}, {"branch": 1, "at": "q = (2/9, 1/9, 1/5)", "equivalent_wavevectors": 16, "frequency_cm-1": 74, "speed_km_per_s": 4.5, "lifetime_ps": 11, "percent_of_heat": 1.9}], "heat_capacity_weighted_anharmonic_linewidth_percent_of_frequency": 1.7, "cubic_forces_at_classical_thermal_displacements_percent_of_harmonic": 17, "four_phonon_percent_of_heat_carrying_phonons_scattering": 6, "tunnelling_percent_of_conductivity": 4}, "ground_state": {"method": "r²SCAN+U", "program": "dft", "energy_above_hull_meV_per_atom": 1, "magnetic_order": "none"}, "notes_on_the_results": {"notes": ["The conductivity would be 7% higher without four-phonon scattering, and 1% higher in the relaxation-time approximation.", "Our own correction for the longest sound waves, which phono3py's mesh samples poorly, gives 13% of the conductivity.", "The grains' walls are taken to scatter every phonon. The conductivity in grains includes 0.56 W/(m K) of tunnelling, which was calculated again with the walls' scattering added to the modes' widths. The values by axis within one grain include tunnelling.", "Tunnelling isn't calculated again for the mean values without four-phonon scattering and with one isotope of each element, but is held at 0.55 W/(m K).", "By the fitted force constants, the lowest optical mode at Γ is 128 cm⁻¹, moving the atoms mostly perpendicular to c, with 100% of its kinetic energy on O (37% on O2 and 32% on O3); and the lowest mode of the waves that double the cell, at Z, is 80 cm⁻¹, moving the atoms mostly perpendicular to c, with 42% of its kinetic energy on Te, 24% on Ga, 21% on O and 13% on Co. A mode can be low because its atoms are heavy, so these shares needn't show which atom is held most loosely.", "A separate calculation of its harmonic spectrum, by frozen waves, found no imaginary mode at its own wavevectors."]}, "run_times": {"this_property": ["Drawing of randomly displaced supercells: 2 s on 4 vCPUs (Intel Xeon).", "r²SCAN+U single point, 82 runs: from 9 s (72 atoms, 2×2×2 k-mesh) to 55 s (90 atoms, 3×3×3 k-mesh) on 16 vCPUs (AMD EPYC), summing to 23 min.", "r²SCAN+U DFPT permittivity and Born charges with their ground state (18 atoms, 72 k-points, further k-points of its own for the field's response): 36 s on 16 vCPUs (AMD EPYC).", "phono3py and FourPhonon, phonon Boltzmann transport with three-phonon scattering and randomly sampled four-phonon processes, after a fit of force constants to given forces (18 atoms, 405 three-phonon q-points): 3.1 min on 16 vCPUs (AMD EPYC).", "Together these used 7.2 vCPU-hours."]}}